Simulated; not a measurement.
{"material": "amorphous SiO₂/largely crystalline HfO₂ with an oxide layer of 75% Ga and 25% Pr", "family": "dipole layers between amorphous silica and largely crystalline hafnia", "design": {"dopant": "Ga", "codopant": "Pr", "share": 25}, "added_cations_1e14_per_cm2": {"Ga": 5.44, "Pr": 1.81}, "method": "Learned potentials made this structure. NEP89 quenched the two films, and PET-MAD relaxed them, and then, with every mass set to 25 u, melted the middle of the stack at 5000 K, held it at 3200 K for 4.5 ps, cooled it to 1400 K in 9 ps and then to 100 K, and relaxed it. r²SCAN in our DFT code at 500 eV (PAW, Γ point, dipole correction) then relaxed it for up to 12 steps, towards 0.12 eV/Å. Atoms tagged 0 stayed where the potentials put them, and those tagged 2 moved as one body. The undoped stacks' and crystalline oxides' values were calculated beforehand in our DFT code, with the same PAW files. A threshold shift is the vacuum step of a blank, which is the same stack with a layer of HfO₂, less this stack's. The learned potential is poor for open 4f shells, so it melted La in place of Pr, and only the DFT relaxation tells the two apart. There Pr is trivalent, with its 4f electrons held in the core, so their levels are left out of the gap.", "check_against_measurements": "This method missed its check: for six elements, differences between mean shifts were 0.32 V off, where 0.25 was allowed and predicting no change gives 0.44. That supports a large change's direction, and not its size. The other quantities are unchecked. No measured shift was compared for Ga. No measured shift was compared for Pr.", "limits": "There is no silicon channel, gate metal or fixed charge, and the layer was put at the interface by hand. The potentials have no explicit long-range electrostatics. PET-MAD's energies favour large dipoles more than r²SCAN's do, so it probably exaggerates differences between layers. The slab's free faces can set its gap. The melt's height is fixed by an assumed volume for each oxide, which the added thickness mostly repeats.", "note": "This is one small glass. Its step scatters from glass to glass by 0.6 to 1.2 V, depending on the layer, so only the mean of many is a prediction. A state's shares are as our DFT code divides it among the atoms, and another division would give other shares.", "caution": "Some of these results are doubtful; see the notes after them.", "zero_of_the_shifts": "The blank only adds HfO₂ to HfO₂, which should shift nothing, yet its vacuum step lies 0.26 ± 0.05 V from that of the stack with no layer, for an unknown cause. So the zero of these shifts is unsure by about that much, and those from the blank were mostly more negative than the measured ones. This layer's mean shift is negative from the blank and positive from the stack with no layer, so the calculation doesn't show which way it moves a threshold.", "threshold_shift_of_all_cells_V": {"mean": -0.034, "standard_error": 0.068, "cells": 127, "mean_from_the_stack_with_no_layer": 0.227}, "r2SCAN": {"vacuum_step_hafnia_less_silica_eV": -2.868, "slab_gap_eV": 3.223, "highest_filled_state_shares": {"O": 0.95, "Si": 0.03, "Hf": 0.0, "Ga": 0.01, "Pr": 0.0}, "lowest_empty_state_shares": {"O": 0.52, "Si": 0.0, "Hf": 0.32, "Ga": 0.16, "Pr": 0.0}, "threshold_shift_V": 1.007, "largest_force_left_eV_per_angstrom": 0.106, "dopants": {"Ga": {"effective_coordination_number": 4.0, "oxygen_bond_angstrom": 1.869, "share_of_its_oxygens_on_Si": 0.23, "share_of_its_oxygens_on_Hf": 0.73}, "Pr": {"effective_coordination_number": 5.72, "oxygen_bond_angstrom": 2.448, "share_of_its_oxygens_on_Si": 0.25, "share_of_its_oxygens_on_Hf": 0.67}}, "Si_O_Si_bridges": 45, "oxygens_on_one_Si": 7, "O_O_bonds": 0}, "structure_from_the_learned_potentials": {"cell_angstrom": [10.5, 10.5, 29.0], "elements": "O O O O Si O Si O O O O O Si O O Si Si Si O Si Si O O O Si O Si O O Si O O O Si O O O O O Si Si O O Si O O O O O Si Si O O O O O O Si Si O Si O O O Si Si O O Si O O Si O Hf Hf O O O O O O O O O O O O Hf O O Hf Hf O O O Hf Hf O O Hf O Hf Hf O Hf Hf Hf Hf O O Hf O Hf O O O O O O O O O O Hf O O O O Hf Hf Hf Hf O O O O Hf O Hf O O Hf O O O O O O O O Ga Pr O Ga O Pr Ga Ga O O Ga O O Ga", "tags": "01001111001000010100011011110001001000001110110010001011111100011010110121211222221112211222122211121112112111222212111121112122211212222221211111111111111111111111", "positions_angstrom": [[7.958, 3.794, 7.756], [4.542, 7.893, 12.131], [5.118, 6.359, 5.456], [9.864, 5.05, 6.205], [2.818, 9.828, 9.652], [0.716, 2.95, 9.864], [3.474, 4.044, 11.065], [7.029, 2.265, 12.008], [9.252, 0.925, 7.907], [0.346, 1.408, 5.774], [3.157, 5.611, 11.226], [6.62, 9.999, 7.77], [1.799, 3.466, 8.718], [5.679, 4.941, 7.545], [5.818, 0.955, 5.597], [0.407, 6.51, 12.01], [1.825, 1.175, 6.452], [5.882, 8.614, 11.696], [1.164, 7.209, 6.663], [4.845, 2.131, 6.148], [5.746, 4.946, 5.912], [6.508, 3.494, 9.782], [5.536, 9.679, 15.028], [1.703, 10.051, 6.457], [0.846, 1.505, 10.581], [1.666, 7.383, 12.761], [7.927, 6.461, 12.2], [8.263, 6.803, 10.546], [5.318, 7.782, 7.785], [0.31, 5.913, 7.237], [3.46, 8.271, 6.111], [2.586, 3.016, 11.938], [8.858, 8.914, 8.936], [5.643, 9.071, 8.719], [2.512, 9.149, 11.088], [2.117, 8.838, 8.536], [7.311, 4.863, 5.447], [4.976, 3.59, 5.396], [1.847, 2.175, 7.74], [2.095, 8.552, 6.938], [9.386, 7.425, 9.587], [0.402, 9.65, 12.772], [7.682, 0.551, 10.076], [9.296, 1.217, 6.278], [7.9, 3.975, 16.266], [3.22, 3.717, 9.468], [4.357, 10.012, 9.037], [9.771, 6.56, 8.262], [9.485, 6.774, 12.811], [6.4, 3.652, 8.229], [5.002, 7.804, 6.185], [8.697, 2.614, 5.702], [0.242, 7.26, 10.56], [8.28, 0.032, 5.728], [10.236, 0.378, 10.18], [8.52, 0.2, 12.579], [0.674, 4.987, 12.381], [8.97, 0.025, 9.221], [7.279, 0.71, 11.634], [4.752, 6.023, 17.72], [6.719, 10.214, 6.132], [3.318, 1.574, 5.874], [5.481, 2.404, 7.658], [0.412, 1.675, 12.235], [10.056, 0.498, 13.056], [8.514, 4.124, 6.259], [2.222, 0.817, 10.009], [6.064, 8.851, 5.508], [6.513, 3.679, 11.366], [7.109, 7.9, 12.49], [1.253, 4.799, 7.969], [1.897, 9.04, 12.573], [6.321, 2.478, 21.781], [9.341, 9.437, 19.494], [7.785, 2.476, 23.173], [0.372, 9.647, 18.046], [4.813, 2.56, 17.515], [1.067, 5.979, 21.784], [1.068, 9.483, 21.78], [1.07, 2.482, 21.79], [9.043, 9.492, 21.583], [3.832, 7.732, 23.54], [8.017, 8.018, 19.009], [10.416, 0.857, 19.943], [1.251, 6.28, 15.74], [6.638, 4.224, 23.603], [3.795, 9.493, 21.584], [6.326, 0.885, 18.129], [2.797, 9.569, 13.756], [3.83, 4.23, 23.55], [5.208, 7.727, 22.074], [7.79, 5.976, 23.172], [9.869, 4.206, 19.855], [1.393, 7.731, 23.593], [9.046, 2.48, 21.591], [5.202, 0.729, 22.073], [3.221, 5.906, 15.912], [5.989, 9.5, 17.769], [9.76, 8.071, 16.064], [10.452, 0.732, 22.075], [5.067, 1.066, 19.805], [3.737, 5.949, 19.497], [6.204, 7.582, 18.176], [6.643, 7.727, 23.599], [0.968, 7.801, 17.021], [6.244, 4.283, 17.434], [7.79, 9.48, 23.169], [3.783, 2.591, 19.494], [2.48, 1.608, 18.104], [2.349, 4.181, 19.626], [2.54, 5.979, 23.169], [6.317, 9.478, 21.784], [2.538, 2.48, 23.178], [9.078, 4.231, 23.547], [7.263, 5.641, 18.591], [1.386, 0.729, 23.602], [10.062, 2.157, 17.676], [2.894, 8.146, 16.32], [2.488, 4.266, 16.978], [5.227, 4.713, 15.692], [9.077, 0.728, 23.548], [10.293, 7.683, 19.984], [4.95, 4.225, 19.816], [9.019, 6.115, 19.436], [6.635, 0.729, 23.599], [2.141, 6.618, 18.442], [3.828, 0.732, 23.546], [1.389, 4.233, 23.604], [10.455, 7.732, 22.071], [8.941, 2.398, 19.48], [1.593, 3.542, 13.571], [10.454, 4.228, 22.079], [6.822, 7.239, 16.248], [9.045, 5.982, 21.587], [9.082, 7.733, 23.54], [3.797, 5.977, 21.587], [2.539, 9.484, 23.168], [3.795, 2.484, 21.592], [5.202, 4.225, 22.078], [7.515, 5.991, 13.907], [6.319, 5.975, 21.788], [9.091, 2.354, 15.88], [5.028, 7.479, 19.888], [2.475, 2.288, 14.925], [4.412, 7.002, 14.504], [6.039, 10.231, 12.018], [7.559, 1.04, 16.421], [2.89, 5.055, 14.056], [10.3, 3.576, 14.812], [4.962, 3.874, 11.718], [6.063, 6.175, 14.915], [9.434, 5.825, 15.239], [7.411, 4.918, 11.805], [3.962, 8.885, 14.939], [7.23, 2.835, 18.631], [7.627, 9.418, 15.2], [3.499, 6.478, 12.764], [1.265, 4.885, 18.305], [9.771, 0.85, 14.618], [7.981, 0.465, 19.254], [3.128, 2.566, 16.52], [10.239, 5.86, 17.833], [6.183, 8.513, 10.104], [0.847, 0.892, 18.274]]}, "structure_after_r2SCAN": {"cell_angstrom": [10.5, 10.5, 29.0], "elements": "O O O O Si O Si O O O O O Si O O Si Si Si O Si Si O O O Si O Si O O Si O O O Si O O O O O Si Si O O Si O O O O O Si Si O O O O O O Si Si O Si O O O Si Si O O Si O O Si O Hf Hf O O O O O O O O O O O O Hf O O Hf Hf O O O Hf Hf O O Hf O Hf Hf O Hf Hf Hf Hf O O Hf O Hf O O O O O O O O O O Hf O O O O Hf Hf Hf Hf O O O O Hf O Hf O O Hf O O O O O O O O Ga Pr O Ga O Pr Ga Ga O O Ga O O Ga", "tags": "01001111001000010100011011110001001000001110110010001011111100011010110121211222221112211222122211121112112111222212111121112122211212222221211111111111111111111111", "positions_angstrom": [[7.958, 3.794, 7.756], [4.565, 7.986, 12.083], [5.118, 6.359, 5.456], [9.864, 5.05, 6.205], [2.826, 9.84, 9.628], [0.719, 2.956, 9.856], [3.55, 4.104, 10.981], [7.052, 2.292, 12.038], [9.252, 0.925, 7.907], [0.346, 1.408, 5.774], [3.221, 5.672, 11.11], [6.62, 9.999, 7.77], [1.799, 3.466, 8.718], [5.679, 4.941, 7.545], [5.818, 0.955, 5.597], [0.484, 6.563, 11.944], [1.825, 1.175, 6.452], [5.95, 8.643, 11.679], [1.164, 7.209, 6.663], [4.845, 2.131, 6.148], [5.746, 4.946, 5.912], [6.512, 3.399, 9.771], [5.619, 9.815, 14.933], [1.703, 10.051, 6.457], [0.872, 1.494, 10.523], [1.736, 7.418, 12.709], [8.001, 6.449, 12.154], [8.309, 6.855, 10.535], [5.318, 7.782, 7.785], [0.31, 5.913, 7.237], [3.46, 8.271, 6.111], [2.685, 3.065, 11.868], [8.858, 8.914, 8.936], [5.643, 9.071, 8.719], [2.528, 9.196, 11.074], [2.117, 8.838, 8.536], [7.311, 4.863, 5.447], [4.976, 3.59, 5.396], [1.847, 2.175, 7.74], [2.095, 8.552, 6.938], [9.42, 7.454, 9.562], [0.424, 9.643, 12.755], [7.739, 0.582, 10.095], [9.296, 1.217, 6.278], [8.145, 4.139, 16.147], [3.248, 3.728, 9.412], [4.357, 10.012, 9.037], [9.771, 6.56, 8.262], [9.569, 6.814, 12.762], [6.4, 3.652, 8.229], [5.002, 7.804, 6.185], [8.697, 2.614, 5.702], [0.292, 7.312, 10.508], [8.28, 0.032, 5.728], [10.281, 0.346, 10.15], [8.577, 0.255, 12.61], [0.779, 5.042, 12.289], [8.99, 0.022, 9.212], [7.33, 0.749, 11.644], [5.024, 6.194, 17.533], [6.719, 10.214, 6.132], [3.318, 1.574, 5.874], [5.481, 2.404, 7.658], [0.489, 1.678, 12.171], [10.147, 0.53, 13.008], [8.514, 4.124, 6.259], [2.257, 0.841, 9.961], [6.064, 8.851, 5.508], [6.566, 3.693, 11.334], [7.134, 7.873, 12.495], [1.253, 4.799, 7.969], [1.936, 9.072, 12.554], [6.697, 2.619, 21.553], [9.655, 9.579, 19.265], [8.162, 2.617, 22.946], [0.633, 9.797, 17.803], [5.112, 2.674, 17.351], [1.444, 6.12, 21.556], [1.444, 9.624, 21.553], [1.447, 2.622, 21.563], [9.42, 9.632, 21.356], [4.208, 7.873, 23.312], [8.319, 8.137, 18.894], [10.77, 0.986, 19.732], [1.417, 6.394, 15.568], [7.014, 4.365, 23.375], [4.171, 9.634, 21.357], [6.646, 1.03, 17.959], [2.815, 9.619, 13.746], [4.206, 4.371, 23.323], [5.584, 7.868, 21.847], [8.166, 6.116, 22.945], [10.334, 4.347, 19.608], [1.769, 7.872, 23.365], [9.422, 2.62, 21.364], [5.578, 0.87, 21.845], [3.369, 6.028, 15.809], [6.512, 9.623, 17.544], [9.899, 8.177, 15.977], [10.828, 0.872, 21.848], [5.394, 1.185, 19.629], [4.036, 6.075, 19.284], [6.522, 7.694, 17.986], [7.019, 7.867, 23.371], [1.127, 7.862, 16.888], [6.49, 4.414, 17.293], [8.167, 9.621, 22.942], [4.092, 2.724, 19.286], [2.789, 1.734, 17.943], [2.706, 4.295, 19.539], [2.916, 6.12, 22.942], [6.694, 9.619, 21.557], [2.915, 2.621, 22.95], [9.454, 4.371, 23.319], [7.551, 5.798, 18.422], [1.762, 0.869, 23.374], [10.357, 2.283, 17.477], [3.076, 8.206, 16.237], [2.712, 4.365, 16.906], [5.414, 4.768, 15.59], [9.453, 0.869, 23.32], [10.645, 7.834, 19.742], [5.301, 4.362, 19.56], [9.307, 6.29, 19.236], [7.011, 0.87, 23.371], [2.378, 6.663, 18.297], [4.204, 0.872, 23.319], [1.766, 4.373, 23.377], [10.831, 7.872, 21.843], [9.282, 2.526, 19.265], [1.737, 3.646, 13.48], [10.83, 4.369, 21.851], [7.078, 7.312, 16.052], [9.421, 6.122, 21.359], [9.458, 7.873, 23.312], [4.174, 6.117, 21.359], [2.915, 9.624, 22.94], [4.171, 2.624, 21.365], [5.578, 4.366, 21.85], [7.633, 5.896, 13.786], [6.695, 6.115, 21.56], [9.311, 2.502, 15.728], [5.342, 7.626, 19.684], [2.634, 2.391, 14.831], [4.575, 7.082, 14.429], [6.115, 10.248, 12.024], [7.738, 1.23, 16.223], [3.048, 5.142, 13.951], [10.468, 3.721, 14.686], [5.028, 3.99, 11.682], [6.207, 6.242, 14.774], [9.551, 5.947, 15.131], [7.521, 4.916, 11.667], [4.094, 8.965, 14.824], [7.556, 2.973, 18.484], [7.756, 9.564, 15.116], [3.579, 6.528, 12.646], [1.474, 4.938, 18.28], [9.95, 0.935, 14.565], [8.324, 0.629, 19.072], [3.426, 2.722, 16.347], [10.484, 5.981, 17.649], [6.238, 8.538, 10.092], [1.159, 1.015, 18.033]]}, "notes_on_the_results": {"known_limit": "Where our DFT code holds a lanthanide's 4f shell in the core, it uses pslibrary's PAW files with an added f projector. That projector was set by agreement with VASP, so a repeat in VASP isn't wholly independent. "}, "run_times": ["melt and quench of 2 cells with the learned potential PET-MAD, 64 runs (164 atoms): 2,189 to 5,315 s each on 4 vCPUs (AMD EPYC, Intel Xeon).", "r²SCAN relaxation in our DFT code, 127 runs (164 atoms): 112 to 1,288 s each on 16 vCPUs (AMD EPYC, Intel Xeon).", "HSE06 single point in our DFT code, 4 runs (164 atoms): 423 to 804 s each on 16 vCPUs (AMD EPYC, Intel Xeon).", "r²SCAN relaxation in our DFT code (164 atoms): 599 s on 16 vCPUs (AMD EPYC)."]}